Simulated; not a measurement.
{"formula": "CsCeF6", "space_group": "P4_2/m", "property": "effective masses", "method": {"name": "r²SCAN without spin–orbit coupling or phonons, as the bare bands' conductivity masses, averaged over each edge's carriers at 300 K", "program": "The DFT code and BoltzTraP2 26.3.1"}, "notes": ["A carrier's mass is the harmonic mean over directions.", "The distance to the next band is the least at one k-point, among the states within 0.1 eV of the edge.", "A density-of-states mass is that of one band with both spins which would hold as many carriers.", "The moments are held in their order, which a real crystal may have lost at 300 K. Another order, even of nearly the same energy, can halve or double a heavy mass.", "Values are capped at 50 mₑ. A heavier mass is only rough, and the interpolation's noise can make it far too light.", "The remaining notes are on the crystal's structure and ground state.", "Where the moments lie on non-metals, the gap in r²SCAN can be far narrower than a hybrid functional's.", "r²SCAN can choose the wrong magnetic order, or give one to a crystal that really has none."], "caution": "Some of these results are doubtful; see the notes after them.", "values": {"electron_mass_mₑ": 9.2, "electron_masses_by_direction_mₑ": {"in the ab plane": 6.2, "along c": "over 50"}, "electron_density_of_states_mass_mₑ": 13, "effective_density_of_conduction_states_at_300_K_per_cm3": 1.2e+21, "conduction_bottom_at": "X", "distance_to_the_next_conduction_band_of_its_spin_eV": 0.0, "distance_to_the_conduction_bottom_of_the_other_spin_eV": 2.27, "hole_mass_mₑ": 6.4, "hole_masses_by_direction_mₑ": {"in the ab plane": 5.0, "along c": 15}, "hole_density_of_states_mass_mₑ": 7.4, "effective_density_of_valence_states_at_300_K_per_cm3": 5e+20, "valence_top_at": "X", "distance_to_the_next_valence_band_of_its_spin_eV": 0.0, "distance_to_the_valence_top_of_the_other_spin_eV": 0.02}, "structure": {"cell": {"a": 6.019, "c": 9.255}, "sites": [["Cs", "2a", 0, 0, 0], ["Ce", "2f", 0.5, 0.5, 0.25], ["F", "4j", 0.3673, 0.4077, 0], ["F", "8k", 0.2221, 0.2939, 0.2823]], "relaxed_in": "r²SCAN", "starting_structure": "a calculated one from the Alexandria database"}, "ground_state": {"method": "r²SCAN", "program": "dft", "energy_above_hull_meV_per_atom": 101, "magnetic_order": "ferromagnetic", "kind_of_order_is_decided_in_this_method": false}, "notes_on_the_results": {"notes": ["Electrons, whose edge lies at X: 6.16 mₑ in the ab plane and 980 along c, with a harmonic mean of 9.21. Their density-of-states mass, that of one band with both spins which would hold as many carriers as all their valleys do, is 13.1 mₑ. At the edge's own wavevector, the next band of its spin lies 0.02 eV higher. Among the states within 0.1 eV of the edge, that vertical distance falls to zero. The other spin's edge lies about 2.27 eV higher.", "The gap of these bands, 0.97 eV, is well under HSE06's, 2.64, so their edges may be other states than the real ones, or have other shapes.", "The conduction band may be cerium's 4f, which r²SCAN misplaces.", "The remaining notes are on the crystal's structure and ground state.", "The magnetic order is undecided, since the lowest states are too close to rank with confidence."], "on_the_method": {"known_error": "We have no test on magnets or on bands as narrow as its electrons' and holes', whose masses depend strongly on the functional, and whose real carriers often hop as small polarons."}}, "run_times": {"this_property": ["r²SCAN single point with band energies, 5 runs (16 atoms, 108 k-points, spin-polarised): from 20 s (bands at 320 k-points) to 55 s (bands at 113 k-points) on 16 vCPUs, summing to 3.0 min.", "BoltzTraP2, band interpolation and Boltzmann transport (16 atoms, 14 bands, 296 irreducible k-points): 5 s on 4 vCPUs (AMD EPYC).", "Together these used 49 vCPU-minutes."]}}